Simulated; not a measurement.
{"formula": "V5W3O20", "space_group": "P1", "property": "magnetic ground state among collinear orders", "method": {"name": "r²SCAN+U (U = 1 eV on V and 3 eV on W)", "program": "dft", "known_error": "On oxides and halides with a U in our tests, it told rightly whether a magnet has a net moment or is an antiferromagnet in 158 of 184, missed measured ordered moments by 0.3 μB on average, and gave an order to 10 of 11 that really have none. Its competing phases and elements may have used one too. Put on one zero, their energies agreed within 0.13 meV per atom in nine of ten, but about one magnetic run in fifty ended in another state."}, "notes": ["The moments are spins alone, and a site's is that within a sphere whose radius is about 0.4 of its atom's shortest bond.", "A label such as V1 counts that element's sites, in the structure's order.", "The values with spin–orbit coupling rest on a further run, with no atom moved and the spins started along c. All the others leave it out.", "A U can give moments to a compound with one d electron that really has none, as it does the metal SrVO₃, and VO₂, whose ions really pair."], "caution": "Some of these results are doubtful; see the notes after them.", "structure": {"cell": {"a": 3.942, "b": 7.429, "c": 12.673, "alpha": 73.14, "beta": 89.31, "gamma": 89.91}, "sites": [["V", "1a", 0, 0, 0], ["V", "1a", 0.0118, 0.5112, 0.9829], ["V", "1a", 0.0206, 0.0081, 0.4862], ["V", "1a", 0.8245, 0.3417, 0.8028], ["V", "1a", 0.8318, 0.8564, 0.2914], ["W", "1a", 0.8414, 0.8564, 0.7863], ["W", "1a", 0.8494, 0.3599, 0.2839], ["W", "1a", 0.9937, 0.5047, 0.5007], ["O", "1a", 0.3986, 0.8546, 0.7892], ["O", "1a", 0.4048, 0.3576, 0.2916], ["O", "1a", 0.4067, 0.0088, 0.9874], ["O", "1a", 0.4238, 0.3529, 0.7936], ["O", "1a", 0.4251, 0.857, 0.29], ["O", "1a", 0.4179, 0.507, 0.9887], ["O", "1a", 0.4264, 0.0067, 0.4909], ["O", "1a", 0.438, 0.5054, 0.4963], ["O", "1a", 0.9097, 0.0988, 0.8083], ["O", "1a", 0.9094, 0.2671, 0.9533], ["O", "1a", 0.915, 0.5886, 0.8207], ["O", "1a", 0.9122, 0.4328, 0.1404], ["O", "1a", 0.9168, 0.7842, 0.9524], ["O", "1a", 0.9157, 0.9225, 0.6413], ["O", "1a", 0.9227, 0.7666, 0.4573], ["O", "1a", 0.9228, 0.2787, 0.4628], ["O", "1a", 0.9239, 0.5837, 0.3253], ["O", "1a", 0.9273, 0.4377, 0.6468], ["O", "1a", 0.9268, 0.9329, 0.1365], ["O", "1a", 0.926, 0.0974, 0.3239]], "relaxed_in": "r²SCAN+U (U = 1 eV on V and 3 eV on W)", "starting_structure": "a calculated one from the Alexandria database"}, "values": {"magnetic_order": "ferromagnetic", "kind_of_order_is_decided_in_this_method": false, "net_moment_μB_per_formula_unit": 3.0, "magnetisation_T": 0.098, "site_moments_μB": {"V1": 0.12, "V2": 0.69, "V3": 0.67, "V4": 0.04, "V5": 0.67, "W1": 0.04, "W2": 0.03, "O5": -0.12, "O6": -0.12, "O7": -0.11, "O14": -0.04, "O19": -0.06}, "with_spin_orbit": {"sizes_of_spin_moments_μB": {"V": {"from": 0.04, "to": 0.69}}, "net_spin_moment_μB_per_formula_unit": 3.0}, "without_it_on_the_same_k_points": {"sizes_of_spin_moments_μB": {"V": {"from": 0.04, "to": 0.69}}, "net_spin_moment_μB_per_formula_unit": 3.0}, "list_of_orders": [{"order": "parallel spins", "energy_meV_per_magnetic_atom": 0}, {"order": "spins opposed in none of the V3–V5 pairs at 3.10 Å, all of the V2–V2 pairs at 3.94 Å, none of the V2–V5 pairs at 5.30 Å and none of the V2–V3 pairs at 6.31 Å", "energy_meV_per_magnetic_atom": 0.3}, {"order": "spins opposed in none of the V3–V5 pairs at 3.10 Å, none of the V2–V2 pairs at 3.94 Å, none of the V2–V5 pairs at 5.30 Å and all of the V2–V3 pairs at 6.31 Å", "energy_meV_per_magnetic_atom": 0.6}, {"order": "spins opposed in all of the V3–V5 pairs at 3.10 Å, none of the V2–V2 pairs at 3.94 Å, none of the V2–V5 pairs at 5.30 Å and none of the V2–V3 pairs at 6.31 Å", "energy_meV_per_magnetic_atom": 1.2}]}, "ground_state": {"method": "r²SCAN+U", "program": "dft", "energy_above_hull_meV_per_atom": 26}, "notes_on_the_results": {"notes": ["By their coarse meshes of k-points, the list's energies can be several meV off.", "The magnetic order is undecided, since the lowest states are too close to rank with confidence. One of them has opposed spins and no net moment, and the values are for another.", "This is the lowest state found from 33 collinear starts. The list's distances and energies, per magnetic atom, are from rougher runs with fewer k-points, on the structure relaxed from parallel spins. With the full k-points, and relaxed only where that promised a gain, the best other state lies 0.3 meV per magnetic atom higher. The gap depends on the order: in r²SCAN+U and on the same k-points, another state, with opposed spins and no net moment, has a gap that is 0.13 eV wider. The list leaves out further states, from +0.8 up. The atoms that count as magnetic here are 3/5 of the V.", "The electrons with a U may settle in several states, and this is the lowest that a search found in this cell."]}}